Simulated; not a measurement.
{"formula": "CsZnInCl4", "space_group": "P2_1/m", "property": "relaxed structure and formation energy", "method": {"name": "r²SCAN+rVV10", "program": "dft"}, "notes": ["The hull is built from a list of measured and predicted phases of these elements, in the same method. Most of those were relaxed by a learned potential and then loosely by DFT, which in a few left the potential's cell as it was.", "A label such as Cl1 counts that element's sites, in the structure's order.", "The formation energy is relative to bcc Cs, hcp Zn, fcc In and Cl₂ molecules.", "Our list of phases has no other structure of this formula, so none was compared.", "The gap of a halide in r²SCAN+rVV10 is typically 25 to 35% too narrow, by our tests."], "values": {"formation_energy_eV_per_atom": -1.619, "energy_above_hull_meV_per_atom": 3, "cohesive_energy_eV_per_atom": 3.1, "band_gap_eV": 3.15, "gap_is_direct": false, "least_direct_gap_eV": 3.17, "density_g_per_cm3": 3.65, "volume_Å3_per_atom": 29.57, "magnetic_order": "none", "dimensions_of_bonding": 3, "is_polar": false, "nearest_neighbours_Å": {"Zn–Cl": 2.24, "In–Cl": 2.96, "Cs–Cl": 3.39}, "neighbours": {"Cs": "10 Cl at 3.39 to 3.84 Å", "Zn": "4 Cl (1 at 2.24, 2 at 2.26 and 1 at 2.29 Å) [ZnCl₄ tetrahedron]", "In": "5 Cl at 2.96 to 3.42 Å [4 more Cl at 3.77 to 3.80 Å]", "Cl1": "1 Zn at 2.29 Å, 2 In at 2.96 and 3.42 Å and 1 Cs at 3.39 Å", "Cl2": "1 Zn at 2.24 Å, 1 In at 3.29 Å and 3 Cs (1 at 3.52 and 2 at 3.60 Å)", "Cl3": "1 Zn at 2.26 Å, 1 In at 3.05 Å (Zn–Cl–In 103°) and 3 Cs (1 at 3.56, 1 at 3.69 and 1 at 3.84 Å)"}, "shortest_distances_of_other_pairs_Å": {"Zn–In": 3.71}, "lowest_mixture_of_other_formulas": [{"formula": "CsZnCl3", "space_group": "Pnma", "share_of_atoms": 0.714, "formation_energy_eV_per_atom": -1.867, "structure_is_from": "our own calculations"}, {"formula": "In7Cl9", "space_group": "Pa-3", "share_of_atoms": 0.254, "formation_energy_eV_per_atom": -1.137, "structure_is_from": "the Materials Project"}, {"formula": "In", "share_of_atoms": 0.032}], "energy_above_that_mixture_meV_per_atom": 3}, "structure": {"cell": {"a": 6.362, "b": 7.069, "c": 9.44, "beta": 102.86}, "sites": [["Cs", "2e", 0.2304, 0.25, 0.099], ["Zn", "2e", 0.4002, 0.25, 0.7143], ["In", "2e", 0.8367, 0.25, 0.4967], ["Cl", "2e", 0.3634, 0.25, 0.4676], ["Cl", "2e", 0.75, 0.25, 0.8277], ["Cl", "4f", 0.2434, 0.5124, 0.7795]], "relaxed_in": "r²SCAN+rVV10", "before_relaxation": {"source": "a calculated one from the Alexandria database", "space_group": "P2_1/m", "cell": {"a": 6.739, "b": 7.365, "c": 9.768, "beta": 106.66}, "sites": [["Cs", "2e", 0.2475, 0.25, 0.0941], ["Zn", "2e", 0.4075, 0.25, 0.7111], ["In", "2e", 0.8205, 0.25, 0.5029], ["Cl", "2e", 0.3519, 0.25, 0.4665], ["Cl", "2e", 0.7548, 0.25, 0.823], ["Cl", "4f", 0.2583, 0.5041, 0.7725]]}}, "notes_on_the_results": {"notes": ["DFT reaches this structure both by itself and after a learned potential has taken the relaxation's first steps. No distortion of lower symmetry was looked for, except any that an order of spins or orbitals brings, so the crystal may be unstable against one.", "Through its 4 Cl, Zn shares an edge with 1 In, and corners with 3 In. Through its 5 Cl, In shares an edge with 1 Zn, and corners with 3 Zn and 2 In (In–Cl–In 170°). That count leaves out Cs.", "No moments survive from a start with parallel spins.", "The band gap is indirect, from the zone-boundary point k = (0.5, 0.5, −0.5) to a point near k = (0.5, 0.23, −0.5). At their nearest, the two edges' k-points lie 0.24 Å⁻¹ apart. The least direct gap lies at a point near k = (0.5, 0.23, −0.5). Here k is in the reciprocal axes of the conventional cell."], "on_the_method": {"known_error": "On compounds with a large volume per atom in our tests, it missed measured formation enthalpies by 0.06 eV per atom and volumes by 1.7% on average. Its competing phases and elements may have used any of our builds. Put on one zero, their energies agreed within 0.13 meV per atom in nine of ten, but about one magnetic run in fifty ended in another state."}}, "run_times": {"relaxation_and_ground_state": ["The learned potential PET-MAD, first guess at the structure, which DFT may not use (14 atoms): 18 s on 4 vCPUs (AMD EPYC).", "r²SCAN+rVV10 single point, 2 runs (14 atoms, 24 k-points, spin-polarised): 20 to 22 s each on 4 vCPUs (Intel Xeon).", "r²SCAN+rVV10 relaxation, 4 runs (14 atoms): from 8 s (90 k-points, 2 steps) to 19 s (24 k-points, 9 steps) on 16 vCPUs (Intel Xeon), summing to 47 s.", "r²SCAN+rVV10 single point with band energies, 3 runs (14 atoms, 24 k-points): from 8 s (bands at 27 k-points) to 20 s (bands at 80 k-points) on 16 vCPUs (Intel Xeon), summing to 40 s.", "Together these used 27 vCPU-minutes."]}}